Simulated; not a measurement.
{"formula": "Mg4Au2In5", "space_group": "P2/m", "property": "Bader charges", "method": {"name": "r²SCAN, with Bader's analysis of the density", "program": "our DFT code", "known_error": "In our tests on over 100 crystals, our DFT code's and VASP's mean charges of an element differed by 0.01 e in the median, and by about 0.3 e at most, in perchlorates, where our DFT code's match a calculation with all the electrons."}, "notes": ["Sites are numbered by element in the order of the structure's list, and are given only where an element's atoms differ by 0.05 e or more.", "A Bader charge is not an oxidation state: in a salt it's usually smaller, and in an alloy it also counts how the atoms share the space.", "Our own script averages the atoms' charges, and gives any maximum of the density on a bond between two like atoms of a non-metal or metalloid to those atoms.", "Electrons between the atoms, as in an electride, count as an atom's unless the density has a maximum there.", "The values leave out spin–orbit coupling."], "values": {"mean_charges_e": {"Mg": 1.56, "Au": -1.74, "In": -0.55}, "charges_of_unlike_sites_e": {"In1": -0.72, "In2": -0.48, "In3": -0.54}, "mean_basin_volumes_Å3": {"Mg": 6.7, "Au": 30.3, "In": 30.3}}, "structure": {"cell": {"a": 7.692, "b": 3.274, "c": 9.509, "beta": 92.87}, "sites": [["Mg", "2m", 0.2904, 0, 0.5732], ["Mg", "2m", 0.2955, 0, 0.1425], ["Au", "2n", 0.4125, 0.5, 0.3612], ["In", "1b", 0, 0.5, 0], ["In", "2n", 0.0321, 0.5, 0.3319], ["In", "2n", 0.353, 0.5, 0.8647]], "relaxed_in": "r²SCAN", "starting_structure": "a calculated one from the Alexandria database"}, "ground_state": {"method": "r²SCAN", "program": "our DFT code", "energy_above_hull_meV_per_atom": 17, "magnetic_order": "none"}, "run_times": {"this_property": ["Our DFT code, r²SCAN single point with Bader charges (11 atoms, 360 k-points): 15 s on 16 vCPUs (AMD EPYC)."]}}